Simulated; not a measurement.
{"formula": "BaEr2CuO5", "space_group": "Pnma", "property": "band gap", "method": {"name": "HSE06, without phonons or spin–orbit coupling", "program": "our DFT code", "known_error": "In our tests on nine magnetic oxides of copper, HSE06's gap was always wider than the measured one, by 1.4 eV on average."}, "notes": ["Whether the gap is direct is judged in the zone of the magnetic cell, which is twice as large as the crystal's primitive cell and folds its bands.", "Real 4f levels can lie within the gap, and absorb light below it.", "Excitations within a partly filled d shell can absorb light far below this gap.", "The remaining notes are on the crystal's structure and ground state.", "Er is calculated as trivalent, with its 4f electrons held in the core, so their moment and levels are left out. Its PAW file is pslibrary's, regenerated with an added f projector that was set by agreement with VASP.", "r²SCAN can choose the wrong magnetic order, or give one to a crystal that really has none."], "structure": {"cell": {"a": 12.057, "b": 5.615, "c": 7.076}, "sites": [["Ba", "4c", 0.0953, 0.25, 0.07], ["Er", "4c", 0.2122, 0.25, 0.6158], ["Er", "4c", 0.4258, 0.25, 0.8977], ["Cu", "4c", 0.3392, 0.25, 0.2842], ["O", "4c", 0.399, 0.25, 0.584], ["O", "8d", 0.0677, -0.0055, 0.6632], ["O", "8d", 0.2276, 0.0036, 0.3573]], "relaxed_in": "r²SCAN", "starting_structure": "a measured one from the Crystallography Open Database"}, "values": {"band_gap_eV": 3.76, "gap_type": "direct", "least_direct_gap_eV": 3.76, "sizes_of_the_largest_moments_within_atomic_spheres_μB": {"Cu": 0.71}}, "ground_state": {"method": "r²SCAN", "program": "our DFT code", "energy_above_hull_meV_per_atom": 0, "band_gap_eV": 1.59, "magnetic_order_without_4f_moments": "antiferromagnetic"}, "run_times": {"this_property": ["Our DFT code, HSE06 single point with band energies (72 atoms, 4 k-points, bands at 6 k-points, spin-polarised): 37 min on 32 vCPUs (Intel Xeon)."]}}